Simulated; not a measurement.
{"series": "the dangling bond left at site 109 in a stack of SiO₂ on Si(001) (model 3), and in stacks of the same bonding, by the stack's biaxial strain", "what_changes": "the stack's biaxial strain", "about": "These values are gathered from the members' own records, and the series may have further members that aren't given here. A pair of members is compared in the methods that have both. The methods disagree on it if two put it in opposite orders, each by more than any stated margin, and it's otherwise too close to tell if one is within that margin. Signs are counted likewise. A percentage is null where the mean size is within the margin. Agreement between methods doesn't show that they're right.", "quantities": [{"quantity": "the level +1/0, in eV over the valence edge that each member names", "methods_and_checks": [{"for": ["-1.5%: a dangling bond on Si, backed by three Si (a model of the Pb1 centre), 1.0 Å into the Si from interface 1, squeezed Si(001) under SiO₂ (at H109), from the valence edge of Si"], "about": "Plane-wave PAW DFT, with waves that fade out about a cutoff of 510 eV and end at 561, the one k-point (¼, ¼, ¼) and 0.01 eV of Gaussian smearing. The meta-GGA r²SCAN and the screened hybrid HSE06 each relaxed all the atoms, at a fixed lattice. Each cell is a periodic stack of 200 to 350 atoms or so, and a charge's images are corrected for in a model of layered dielectrics. Each charge has the lowest form that a search found near that site with the charge kept at the defect. Where a level lies outside the stack's gap, one of its charges is only metastable, and may lie several eV over a form that gives its carrier to the bands. A layer's band edges are calculated apart, in the same functional on a k-mesh, and lined up by the potential at its inner atoms. They are the bulk material's, and lack a thin layer's confinement, though a monolayer's are those of the lone sheet. A crystal's have r²SCAN's shift from spin–orbit coupling, which nothing else has, and a glass's lie in the tails of its bands. Against 10 measured levels of dangling bonds at Si and SiC under SiO₂, HSE06 was 0.58 eV off on average (28% of the gap). That failed our check, as it did no better between like cases than predicting no change. On Si its +1/0 levels were on average 0.31 eV too low (28%), and its 0/−1 levels 0.13 eV too high (12%). On SiC those of a C adatom over a second-layer C, which may not be the measured centre, were 2.01 eV too high (62%). Against 46 measured levels of main-group defects in bulk crystals, placed in the middle of such stacks' channels, HSE06 gave a value for 43, and was 0.13 eV off on average (7% of the gap). That missed our marks, but beat predicting no change between like cases. Against 24 measured levels of transition metals placed likewise, HSE06 was 0.18 eV off on average (13% of the gap). That passed our check. Against 9 measured levels in insulators, which are less surely assigned, HSE06 gave a value for 7, and was 0.54 eV off on average (8% of the insulator's calculated gap), mostly too low. That missed our marks, but beat predicting no change between like cases. Against 36 measured valence offsets at insulators, HSE06 was 0.73 eV off on average (36% of their size), mostly too low. That missed our marks, but beat predicting no change between like cases. HSE06's isotropic hyperfine couplings were a median of 22% from 9 measured ones. That missed our marks, but beat predicting no change between like cases. On SiO₂ on squeezed Si(001): The disorder of so small a cell leaves a built-in field of about 0.5 V/nm in the film, in HSE06, which shifts its levels with depth."}, {"for": ["0%: a dangling bond on Si, backed by three Si (a model of the Pb1 centre), 1.1 Å into the Si from interface 1, Si(001) under SiO₂ (at H109), from the valence edge of Si"], "about": "Plane-wave PAW DFT, with waves that fade out about a cutoff of 510 eV and end at 561, the one k-point (¼, ¼, ¼) and 0.01 eV of Gaussian smearing. The meta-GGA r²SCAN and the screened hybrid HSE06 each relaxed all the atoms, at a fixed lattice. Each cell is a periodic stack of 200 to 350 atoms or so, and a charge's images are corrected for in a model of layered dielectrics. Each charge has the lowest form that a search found near that site with the charge kept at the defect. Where a level lies outside the stack's gap, one of its charges is only metastable, and may lie several eV over a form that gives its carrier to the bands. A layer's band edges are calculated apart, in the same functional on a k-mesh, and lined up by the potential at its inner atoms. They are the bulk material's, and lack a thin layer's confinement, though a monolayer's are those of the lone sheet. A crystal's have r²SCAN's shift from spin–orbit coupling, which nothing else has, and a glass's lie in the tails of its bands. Against 10 measured levels of dangling bonds at Si and SiC under SiO₂, HSE06 was 0.58 eV off on average (28% of the gap). That failed our check, as it did no better between like cases than predicting no change. On Si its +1/0 levels were on average 0.31 eV too low (28%), and its 0/−1 levels 0.13 eV too high (12%). On SiC those of a C adatom over a second-layer C, which may not be the measured centre, were 2.01 eV too high (62%). Against 46 measured levels of main-group defects in bulk crystals, placed in the middle of such stacks' channels, HSE06 gave a value for 43, and was 0.13 eV off on average (7% of the gap). That missed our marks, but beat predicting no change between like cases. Against 24 measured levels of transition metals placed likewise, HSE06 was 0.18 eV off on average (13% of the gap). That passed our check. Against 9 measured levels in insulators, which are less surely assigned, HSE06 gave a value for 7, and was 0.54 eV off on average (8% of the insulator's calculated gap), mostly too low. That missed our marks, but beat predicting no change between like cases. Against 36 measured valence offsets at insulators, HSE06 was 0.73 eV off on average (36% of their size), mostly too low. That missed our marks, but beat predicting no change between like cases. HSE06's isotropic hyperfine couplings were a median of 22% from 9 measured ones. That missed our marks, but beat predicting no change between like cases. On SiO₂ on Si(001) (model 3): The disorder of so small a cell leaves a built-in field of about 0.5 V/nm in the film, in HSE06, which shifts its levels with depth."}, {"for": ["+1.5%: a dangling bond on Si, backed by three Si (a model of the Pb1 centre), 1.1 Å into the Si from interface 1, stretched Si(001) under SiO₂ (at H109), from the valence edge of Si"], "about": "Plane-wave PAW DFT, with waves that fade out about a cutoff of 510 eV and end at 561, the one k-point (¼, ¼, ¼) and 0.01 eV of Gaussian smearing. The meta-GGA r²SCAN and the screened hybrid HSE06 each relaxed all the atoms, at a fixed lattice. Each cell is a periodic stack of 200 to 350 atoms or so, and a charge's images are corrected for in a model of layered dielectrics. Each charge has the lowest form that a search found near that site with the charge kept at the defect. Where a level lies outside the stack's gap, one of its charges is only metastable, and may lie several eV over a form that gives its carrier to the bands. A layer's band edges are calculated apart, in the same functional on a k-mesh, and lined up by the potential at its inner atoms. They are the bulk material's, and lack a thin layer's confinement, though a monolayer's are those of the lone sheet. A crystal's have r²SCAN's shift from spin–orbit coupling, which nothing else has, and a glass's lie in the tails of its bands. Against 10 measured levels of dangling bonds at Si and SiC under SiO₂, HSE06 was 0.58 eV off on average (28% of the gap). That failed our check, as it did no better between like cases than predicting no change. On Si its +1/0 levels were on average 0.31 eV too low (28%), and its 0/−1 levels 0.13 eV too high (12%). On SiC those of a C adatom over a second-layer C, which may not be the measured centre, were 2.01 eV too high (62%). Against 46 measured levels of main-group defects in bulk crystals, placed in the middle of such stacks' channels, HSE06 gave a value for 43, and was 0.13 eV off on average (7% of the gap). That missed our marks, but beat predicting no change between like cases. Against 24 measured levels of transition metals placed likewise, HSE06 was 0.18 eV off on average (13% of the gap). That passed our check. Against 9 measured levels in insulators, which are less surely assigned, HSE06 gave a value for 7, and was 0.54 eV off on average (8% of the insulator's calculated gap), mostly too low. That missed our marks, but beat predicting no change between like cases. Against 36 measured valence offsets at insulators, HSE06 was 0.73 eV off on average (36% of their size), mostly too low. That missed our marks, but beat predicting no change between like cases. HSE06's isotropic hyperfine couplings were a median of 22% from 9 measured ones. That missed our marks, but beat predicting no change between like cases. On SiO₂ on stretched Si(001): The disorder of so small a cell leaves a built-in field of about 0.5 V/nm in the film, in HSE06, which shifts its levels with depth."}], "members": [{"member": "-1.5%: a dangling bond on Si, backed by three Si (a model of the Pb1 centre), 1.0 Å into the Si from interface 1, squeezed Si(001) under SiO₂ (at H109), from the valence edge of Si", "HSE06": 0.03, "HISS": 0.11, "TASK": -0.28, "r²SCAN": -0.21}, {"member": "0%: a dangling bond on Si, backed by three Si (a model of the Pb1 centre), 1.1 Å into the Si from interface 1, Si(001) under SiO₂ (at H109), from the valence edge of Si", "HSE06": 0.12, "HISS": 0.22, "TASK": -0.2, "r²SCAN": -0.14}, {"member": "+1.5%: a dangling bond on Si, backed by three Si (a model of the Pb1 centre), 1.1 Å into the Si from interface 1, stretched Si(001) under SiO₂ (at H109), from the valence edge of Si", "HSE06": 0.04, "HISS": 0.12, "TASK": -0.3, "r²SCAN": -0.23}], "agreement": {"margin": 0.05, "HISS against HSE06": {"on_each_member's_sign": {"agree": 1, "disagree": 0, "too_close_to_tell": 2}, "on_each_pair's_order": {"agree": 2, "disagree": 0, "too_close_to_tell": 1}, "mean_difference": 0.0867, "mean_absolute_difference_as_percent_of_the_mean_size": 136.8, "mean_absolute_difference_in_changes_between_members_as_percent_of_their_mean_size": 22.2}, "TASK against HSE06": {"on_each_member's_sign": {"agree": 0, "disagree": 1, "too_close_to_tell": 2}, "on_each_pair's_order": {"agree": 2, "disagree": 0, "too_close_to_tell": 1}, "mean_difference": -0.323, "mean_absolute_difference_as_percent_of_the_mean_size": 510.5, "mean_absolute_difference_in_changes_between_members_as_percent_of_their_mean_size": 33.3}, "r²SCAN against HSE06": {"on_each_member's_sign": {"agree": 0, "disagree": 1, "too_close_to_tell": 2}, "on_each_pair's_order": {"agree": 2, "disagree": 0, "too_close_to_tell": 1}, "mean_difference": -0.257, "mean_absolute_difference_as_percent_of_the_mean_size": 405.3, "mean_absolute_difference_in_changes_between_members_as_percent_of_their_mean_size": 33.3}}}, {"quantity": "the level 0/−1, in eV over the valence edge that each member names", "methods_and_checks": [{"for": ["-1.5%: a dangling bond on Si, backed by three Si (a model of the Pb1 centre), 1.0 Å into the Si from interface 1, squeezed Si(001) under SiO₂ (at H109), from the valence edge of Si"], "about": "Plane-wave PAW DFT, with waves that fade out about a cutoff of 510 eV and end at 561, the one k-point (¼, ¼, ¼) and 0.01 eV of Gaussian smearing. The meta-GGA r²SCAN and the screened hybrid HSE06 each relaxed all the atoms, at a fixed lattice. Each cell is a periodic stack of 200 to 350 atoms or so, and a charge's images are corrected for in a model of layered dielectrics. Each charge has the lowest form that a search found near that site with the charge kept at the defect. Where a level lies outside the stack's gap, one of its charges is only metastable, and may lie several eV over a form that gives its carrier to the bands. A layer's band edges are calculated apart, in the same functional on a k-mesh, and lined up by the potential at its inner atoms. They are the bulk material's, and lack a thin layer's confinement, though a monolayer's are those of the lone sheet. A crystal's have r²SCAN's shift from spin–orbit coupling, which nothing else has, and a glass's lie in the tails of its bands. Against 10 measured levels of dangling bonds at Si and SiC under SiO₂, HSE06 was 0.58 eV off on average (28% of the gap). That failed our check, as it did no better between like cases than predicting no change. On Si its +1/0 levels were on average 0.31 eV too low (28%), and its 0/−1 levels 0.13 eV too high (12%). On SiC those of a C adatom over a second-layer C, which may not be the measured centre, were 2.01 eV too high (62%). Against 46 measured levels of main-group defects in bulk crystals, placed in the middle of such stacks' channels, HSE06 gave a value for 43, and was 0.13 eV off on average (7% of the gap). That missed our marks, but beat predicting no change between like cases. Against 24 measured levels of transition metals placed likewise, HSE06 was 0.18 eV off on average (13% of the gap). That passed our check. Against 9 measured levels in insulators, which are less surely assigned, HSE06 gave a value for 7, and was 0.54 eV off on average (8% of the insulator's calculated gap), mostly too low. That missed our marks, but beat predicting no change between like cases. Against 36 measured valence offsets at insulators, HSE06 was 0.73 eV off on average (36% of their size), mostly too low. That missed our marks, but beat predicting no change between like cases. HSE06's isotropic hyperfine couplings were a median of 22% from 9 measured ones. That missed our marks, but beat predicting no change between like cases. On SiO₂ on squeezed Si(001): The disorder of so small a cell leaves a built-in field of about 0.5 V/nm in the film, in HSE06, which shifts its levels with depth."}, {"for": ["0%: a dangling bond on Si, backed by three Si (a model of the Pb1 centre), 1.1 Å into the Si from interface 1, Si(001) under SiO₂ (at H109), from the valence edge of Si"], "about": "Plane-wave PAW DFT, with waves that fade out about a cutoff of 510 eV and end at 561, the one k-point (¼, ¼, ¼) and 0.01 eV of Gaussian smearing. The meta-GGA r²SCAN and the screened hybrid HSE06 each relaxed all the atoms, at a fixed lattice. Each cell is a periodic stack of 200 to 350 atoms or so, and a charge's images are corrected for in a model of layered dielectrics. Each charge has the lowest form that a search found near that site with the charge kept at the defect. Where a level lies outside the stack's gap, one of its charges is only metastable, and may lie several eV over a form that gives its carrier to the bands. A layer's band edges are calculated apart, in the same functional on a k-mesh, and lined up by the potential at its inner atoms. They are the bulk material's, and lack a thin layer's confinement, though a monolayer's are those of the lone sheet. A crystal's have r²SCAN's shift from spin–orbit coupling, which nothing else has, and a glass's lie in the tails of its bands. Against 10 measured levels of dangling bonds at Si and SiC under SiO₂, HSE06 was 0.58 eV off on average (28% of the gap). That failed our check, as it did no better between like cases than predicting no change. On Si its +1/0 levels were on average 0.31 eV too low (28%), and its 0/−1 levels 0.13 eV too high (12%). On SiC those of a C adatom over a second-layer C, which may not be the measured centre, were 2.01 eV too high (62%). Against 46 measured levels of main-group defects in bulk crystals, placed in the middle of such stacks' channels, HSE06 gave a value for 43, and was 0.13 eV off on average (7% of the gap). That missed our marks, but beat predicting no change between like cases. Against 24 measured levels of transition metals placed likewise, HSE06 was 0.18 eV off on average (13% of the gap). That passed our check. Against 9 measured levels in insulators, which are less surely assigned, HSE06 gave a value for 7, and was 0.54 eV off on average (8% of the insulator's calculated gap), mostly too low. That missed our marks, but beat predicting no change between like cases. Against 36 measured valence offsets at insulators, HSE06 was 0.73 eV off on average (36% of their size), mostly too low. That missed our marks, but beat predicting no change between like cases. HSE06's isotropic hyperfine couplings were a median of 22% from 9 measured ones. That missed our marks, but beat predicting no change between like cases. On SiO₂ on Si(001) (model 3): The disorder of so small a cell leaves a built-in field of about 0.5 V/nm in the film, in HSE06, which shifts its levels with depth."}, {"for": ["+1.5%: a dangling bond on Si, backed by three Si (a model of the Pb1 centre), 1.1 Å into the Si from interface 1, stretched Si(001) under SiO₂ (at H109), from the valence edge of Si"], "about": "Plane-wave PAW DFT, with waves that fade out about a cutoff of 510 eV and end at 561, the one k-point (¼, ¼, ¼) and 0.01 eV of Gaussian smearing. The meta-GGA r²SCAN and the screened hybrid HSE06 each relaxed all the atoms, at a fixed lattice. Each cell is a periodic stack of 200 to 350 atoms or so, and a charge's images are corrected for in a model of layered dielectrics. Each charge has the lowest form that a search found near that site with the charge kept at the defect. Where a level lies outside the stack's gap, one of its charges is only metastable, and may lie several eV over a form that gives its carrier to the bands. A layer's band edges are calculated apart, in the same functional on a k-mesh, and lined up by the potential at its inner atoms. They are the bulk material's, and lack a thin layer's confinement, though a monolayer's are those of the lone sheet. A crystal's have r²SCAN's shift from spin–orbit coupling, which nothing else has, and a glass's lie in the tails of its bands. Against 10 measured levels of dangling bonds at Si and SiC under SiO₂, HSE06 was 0.58 eV off on average (28% of the gap). That failed our check, as it did no better between like cases than predicting no change. On Si its +1/0 levels were on average 0.31 eV too low (28%), and its 0/−1 levels 0.13 eV too high (12%). On SiC those of a C adatom over a second-layer C, which may not be the measured centre, were 2.01 eV too high (62%). Against 46 measured levels of main-group defects in bulk crystals, placed in the middle of such stacks' channels, HSE06 gave a value for 43, and was 0.13 eV off on average (7% of the gap). That missed our marks, but beat predicting no change between like cases. Against 24 measured levels of transition metals placed likewise, HSE06 was 0.18 eV off on average (13% of the gap). That passed our check. Against 9 measured levels in insulators, which are less surely assigned, HSE06 gave a value for 7, and was 0.54 eV off on average (8% of the insulator's calculated gap), mostly too low. That missed our marks, but beat predicting no change between like cases. Against 36 measured valence offsets at insulators, HSE06 was 0.73 eV off on average (36% of their size), mostly too low. That missed our marks, but beat predicting no change between like cases. HSE06's isotropic hyperfine couplings were a median of 22% from 9 measured ones. That missed our marks, but beat predicting no change between like cases. On SiO₂ on stretched Si(001): The disorder of so small a cell leaves a built-in field of about 0.5 V/nm in the film, in HSE06, which shifts its levels with depth."}], "members": [{"member": "-1.5%: a dangling bond on Si, backed by three Si (a model of the Pb1 centre), 1.0 Å into the Si from interface 1, squeezed Si(001) under SiO₂ (at H109), from the valence edge of Si", "HSE06": 0.95, "HISS": 1.28, "TASK": 0.75, "r²SCAN": 0.7}, {"member": "0%: a dangling bond on Si, backed by three Si (a model of the Pb1 centre), 1.1 Å into the Si from interface 1, Si(001) under SiO₂ (at H109), from the valence edge of Si", "HSE06": 1.08, "HISS": 1.42, "TASK": 0.89, "r²SCAN": 0.83}, {"member": "+1.5%: a dangling bond on Si, backed by three Si (a model of the Pb1 centre), 1.1 Å into the Si from interface 1, stretched Si(001) under SiO₂ (at H109), from the valence edge of Si", "HSE06": 1.02, "HISS": 1.35, "TASK": 0.82, "r²SCAN": 0.77}], "agreement": {"margin": 0.05, "HISS against HSE06": {"on_each_member's_sign": {"agree": 3, "disagree": 0}, "on_each_pair's_order": {"agree": 3, "disagree": 0}, "mean_difference": 0.333, "mean_absolute_difference_as_percent_of_the_mean_size": 32.8, "mean_absolute_difference_in_changes_between_members_as_percent_of_their_mean_size": 7.7}, "TASK against HSE06": {"on_each_member's_sign": {"agree": 3, "disagree": 0}, "on_each_pair's_order": {"agree": 3, "disagree": 0}, "mean_difference": -0.197, "mean_absolute_difference_as_percent_of_the_mean_size": 19.3, "mean_absolute_difference_in_changes_between_members_as_percent_of_their_mean_size": 7.7}, "r²SCAN against HSE06": {"on_each_member's_sign": {"agree": 3, "disagree": 0}, "on_each_pair's_order": {"agree": 3, "disagree": 0}, "mean_difference": -0.25, "mean_absolute_difference_as_percent_of_the_mean_size": 24.6, "mean_absolute_difference_in_changes_between_members_as_percent_of_their_mean_size": 0.0}}}, {"quantity": "the formation energy of charge +1, in eV, from the site with its H, with atoms exchanged with their elements and the Fermi level at the valence edge that each member names", "methods_and_checks": [{"for": ["-1.5%: a dangling bond on Si, backed by three Si (a model of the Pb1 centre), 1.0 Å into the Si from interface 1, squeezed Si(001) under SiO₂ (at H109), from the valence edge of Si"], "about": "Plane-wave PAW DFT, with waves that fade out about a cutoff of 510 eV and end at 561, the one k-point (¼, ¼, ¼) and 0.01 eV of Gaussian smearing. The meta-GGA r²SCAN and the screened hybrid HSE06 each relaxed all the atoms, at a fixed lattice. Each cell is a periodic stack of 200 to 350 atoms or so, and a charge's images are corrected for in a model of layered dielectrics. Each charge has the lowest form that a search found near that site with the charge kept at the defect. Where a level lies outside the stack's gap, one of its charges is only metastable, and may lie several eV over a form that gives its carrier to the bands. A layer's band edges are calculated apart, in the same functional on a k-mesh, and lined up by the potential at its inner atoms. They are the bulk material's, and lack a thin layer's confinement, though a monolayer's are those of the lone sheet. A crystal's have r²SCAN's shift from spin–orbit coupling, which nothing else has, and a glass's lie in the tails of its bands. Against 10 measured levels of dangling bonds at Si and SiC under SiO₂, HSE06 was 0.58 eV off on average (28% of the gap). That failed our check, as it did no better between like cases than predicting no change. On Si its +1/0 levels were on average 0.31 eV too low (28%), and its 0/−1 levels 0.13 eV too high (12%). On SiC those of a C adatom over a second-layer C, which may not be the measured centre, were 2.01 eV too high (62%). Against 46 measured levels of main-group defects in bulk crystals, placed in the middle of such stacks' channels, HSE06 gave a value for 43, and was 0.13 eV off on average (7% of the gap). That missed our marks, but beat predicting no change between like cases. Against 24 measured levels of transition metals placed likewise, HSE06 was 0.18 eV off on average (13% of the gap). That passed our check. Against 9 measured levels in insulators, which are less surely assigned, HSE06 gave a value for 7, and was 0.54 eV off on average (8% of the insulator's calculated gap), mostly too low. That missed our marks, but beat predicting no change between like cases. Against 36 measured valence offsets at insulators, HSE06 was 0.73 eV off on average (36% of their size), mostly too low. That missed our marks, but beat predicting no change between like cases. HSE06's isotropic hyperfine couplings were a median of 22% from 9 measured ones. That missed our marks, but beat predicting no change between like cases. On SiO₂ on squeezed Si(001): The disorder of so small a cell leaves a built-in field of about 0.5 V/nm in the film, in HSE06, which shifts its levels with depth."}, {"for": ["0%: a dangling bond on Si, backed by three Si (a model of the Pb1 centre), 1.1 Å into the Si from interface 1, Si(001) under SiO₂ (at H109), from the valence edge of Si"], "about": "Plane-wave PAW DFT, with waves that fade out about a cutoff of 510 eV and end at 561, the one k-point (¼, ¼, ¼) and 0.01 eV of Gaussian smearing. The meta-GGA r²SCAN and the screened hybrid HSE06 each relaxed all the atoms, at a fixed lattice. Each cell is a periodic stack of 200 to 350 atoms or so, and a charge's images are corrected for in a model of layered dielectrics. Each charge has the lowest form that a search found near that site with the charge kept at the defect. Where a level lies outside the stack's gap, one of its charges is only metastable, and may lie several eV over a form that gives its carrier to the bands. A layer's band edges are calculated apart, in the same functional on a k-mesh, and lined up by the potential at its inner atoms. They are the bulk material's, and lack a thin layer's confinement, though a monolayer's are those of the lone sheet. A crystal's have r²SCAN's shift from spin–orbit coupling, which nothing else has, and a glass's lie in the tails of its bands. Against 10 measured levels of dangling bonds at Si and SiC under SiO₂, HSE06 was 0.58 eV off on average (28% of the gap). That failed our check, as it did no better between like cases than predicting no change. On Si its +1/0 levels were on average 0.31 eV too low (28%), and its 0/−1 levels 0.13 eV too high (12%). On SiC those of a C adatom over a second-layer C, which may not be the measured centre, were 2.01 eV too high (62%). Against 46 measured levels of main-group defects in bulk crystals, placed in the middle of such stacks' channels, HSE06 gave a value for 43, and was 0.13 eV off on average (7% of the gap). That missed our marks, but beat predicting no change between like cases. Against 24 measured levels of transition metals placed likewise, HSE06 was 0.18 eV off on average (13% of the gap). That passed our check. Against 9 measured levels in insulators, which are less surely assigned, HSE06 gave a value for 7, and was 0.54 eV off on average (8% of the insulator's calculated gap), mostly too low. That missed our marks, but beat predicting no change between like cases. Against 36 measured valence offsets at insulators, HSE06 was 0.73 eV off on average (36% of their size), mostly too low. That missed our marks, but beat predicting no change between like cases. HSE06's isotropic hyperfine couplings were a median of 22% from 9 measured ones. That missed our marks, but beat predicting no change between like cases. On SiO₂ on Si(001) (model 3): The disorder of so small a cell leaves a built-in field of about 0.5 V/nm in the film, in HSE06, which shifts its levels with depth."}, {"for": ["+1.5%: a dangling bond on Si, backed by three Si (a model of the Pb1 centre), 1.1 Å into the Si from interface 1, stretched Si(001) under SiO₂ (at H109), from the valence edge of Si"], "about": "Plane-wave PAW DFT, with waves that fade out about a cutoff of 510 eV and end at 561, the one k-point (¼, ¼, ¼) and 0.01 eV of Gaussian smearing. The meta-GGA r²SCAN and the screened hybrid HSE06 each relaxed all the atoms, at a fixed lattice. Each cell is a periodic stack of 200 to 350 atoms or so, and a charge's images are corrected for in a model of layered dielectrics. Each charge has the lowest form that a search found near that site with the charge kept at the defect. Where a level lies outside the stack's gap, one of its charges is only metastable, and may lie several eV over a form that gives its carrier to the bands. A layer's band edges are calculated apart, in the same functional on a k-mesh, and lined up by the potential at its inner atoms. They are the bulk material's, and lack a thin layer's confinement, though a monolayer's are those of the lone sheet. A crystal's have r²SCAN's shift from spin–orbit coupling, which nothing else has, and a glass's lie in the tails of its bands. Against 10 measured levels of dangling bonds at Si and SiC under SiO₂, HSE06 was 0.58 eV off on average (28% of the gap). That failed our check, as it did no better between like cases than predicting no change. On Si its +1/0 levels were on average 0.31 eV too low (28%), and its 0/−1 levels 0.13 eV too high (12%). On SiC those of a C adatom over a second-layer C, which may not be the measured centre, were 2.01 eV too high (62%). Against 46 measured levels of main-group defects in bulk crystals, placed in the middle of such stacks' channels, HSE06 gave a value for 43, and was 0.13 eV off on average (7% of the gap). That missed our marks, but beat predicting no change between like cases. Against 24 measured levels of transition metals placed likewise, HSE06 was 0.18 eV off on average (13% of the gap). That passed our check. Against 9 measured levels in insulators, which are less surely assigned, HSE06 gave a value for 7, and was 0.54 eV off on average (8% of the insulator's calculated gap), mostly too low. That missed our marks, but beat predicting no change between like cases. Against 36 measured valence offsets at insulators, HSE06 was 0.73 eV off on average (36% of their size), mostly too low. That missed our marks, but beat predicting no change between like cases. HSE06's isotropic hyperfine couplings were a median of 22% from 9 measured ones. That missed our marks, but beat predicting no change between like cases. On SiO₂ on stretched Si(001): The disorder of so small a cell leaves a built-in field of about 0.5 V/nm in the film, in HSE06, which shifts its levels with depth."}], "members": [{"member": "-1.5%: a dangling bond on Si, backed by three Si (a model of the Pb1 centre), 1.0 Å into the Si from interface 1, squeezed Si(001) under SiO₂ (at H109), from the valence edge of Si", "HSE06": 0.97, "HISS": 0.96, "r²SCAN": 1.14}, {"member": "0%: a dangling bond on Si, backed by three Si (a model of the Pb1 centre), 1.1 Å into the Si from interface 1, Si(001) under SiO₂ (at H109), from the valence edge of Si", "HSE06": 0.93, "HISS": 0.9, "r²SCAN": 1.12}, {"member": "+1.5%: a dangling bond on Si, backed by three Si (a model of the Pb1 centre), 1.1 Å into the Si from interface 1, stretched Si(001) under SiO₂ (at H109), from the valence edge of Si", "HSE06": 1.05, "HISS": 1.02, "r²SCAN": 1.26}], "agreement": {"margin": 0.05, "all methods": {"on_each_member's_sign": {"agree": 3, "disagree": 0}, "on_each_pair's_order": {"agree": 2, "disagree": 0, "too_close_to_tell": 1}}, "HISS against HSE06": {"on_each_member's_sign": {"agree": 3, "disagree": 0}, "on_each_pair's_order": {"agree": 2, "disagree": 0, "too_close_to_tell": 1}, "mean_difference": -0.0233, "mean_absolute_difference_as_percent_of_the_mean_size": 2.4, "mean_absolute_difference_in_changes_between_members_as_percent_of_their_mean_size": 16.7}, "r²SCAN against HSE06": {"on_each_member's_sign": {"agree": 3, "disagree": 0}, "on_each_pair's_order": {"agree": 2, "disagree": 0, "too_close_to_tell": 1}, "mean_difference": 0.19, "mean_absolute_difference_as_percent_of_the_mean_size": 19.3, "mean_absolute_difference_in_changes_between_members_as_percent_of_their_mean_size": 33.3}}}, {"quantity": "the formation energy of charge 0, in eV, from the site with its H, with atoms exchanged with their elements", "methods_and_checks": [{"for": ["-1.5%: a dangling bond on Si, backed by three Si (a model of the Pb1 centre), 1.0 Å into the Si from interface 1, squeezed Si(001) under SiO₂ (at H109), from the valence edge of Si"], "about": "Plane-wave PAW DFT, with waves that fade out about a cutoff of 510 eV and end at 561, the one k-point (¼, ¼, ¼) and 0.01 eV of Gaussian smearing. The meta-GGA r²SCAN and the screened hybrid HSE06 each relaxed all the atoms, at a fixed lattice. Each cell is a periodic stack of 200 to 350 atoms or so, and a charge's images are corrected for in a model of layered dielectrics. Each charge has the lowest form that a search found near that site with the charge kept at the defect. Where a level lies outside the stack's gap, one of its charges is only metastable, and may lie several eV over a form that gives its carrier to the bands. A layer's band edges are calculated apart, in the same functional on a k-mesh, and lined up by the potential at its inner atoms. They are the bulk material's, and lack a thin layer's confinement, though a monolayer's are those of the lone sheet. A crystal's have r²SCAN's shift from spin–orbit coupling, which nothing else has, and a glass's lie in the tails of its bands. Against 10 measured levels of dangling bonds at Si and SiC under SiO₂, HSE06 was 0.58 eV off on average (28% of the gap). That failed our check, as it did no better between like cases than predicting no change. On Si its +1/0 levels were on average 0.31 eV too low (28%), and its 0/−1 levels 0.13 eV too high (12%). On SiC those of a C adatom over a second-layer C, which may not be the measured centre, were 2.01 eV too high (62%). Against 46 measured levels of main-group defects in bulk crystals, placed in the middle of such stacks' channels, HSE06 gave a value for 43, and was 0.13 eV off on average (7% of the gap). That missed our marks, but beat predicting no change between like cases. Against 24 measured levels of transition metals placed likewise, HSE06 was 0.18 eV off on average (13% of the gap). That passed our check. Against 9 measured levels in insulators, which are less surely assigned, HSE06 gave a value for 7, and was 0.54 eV off on average (8% of the insulator's calculated gap), mostly too low. That missed our marks, but beat predicting no change between like cases. Against 36 measured valence offsets at insulators, HSE06 was 0.73 eV off on average (36% of their size), mostly too low. That missed our marks, but beat predicting no change between like cases. HSE06's isotropic hyperfine couplings were a median of 22% from 9 measured ones. That missed our marks, but beat predicting no change between like cases. On SiO₂ on squeezed Si(001): The disorder of so small a cell leaves a built-in field of about 0.5 V/nm in the film, in HSE06, which shifts its levels with depth."}, {"for": ["0%: a dangling bond on Si, backed by three Si (a model of the Pb1 centre), 1.1 Å into the Si from interface 1, Si(001) under SiO₂ (at H109), from the valence edge of Si"], "about": "Plane-wave PAW DFT, with waves that fade out about a cutoff of 510 eV and end at 561, the one k-point (¼, ¼, ¼) and 0.01 eV of Gaussian smearing. The meta-GGA r²SCAN and the screened hybrid HSE06 each relaxed all the atoms, at a fixed lattice. Each cell is a periodic stack of 200 to 350 atoms or so, and a charge's images are corrected for in a model of layered dielectrics. Each charge has the lowest form that a search found near that site with the charge kept at the defect. Where a level lies outside the stack's gap, one of its charges is only metastable, and may lie several eV over a form that gives its carrier to the bands. A layer's band edges are calculated apart, in the same functional on a k-mesh, and lined up by the potential at its inner atoms. They are the bulk material's, and lack a thin layer's confinement, though a monolayer's are those of the lone sheet. A crystal's have r²SCAN's shift from spin–orbit coupling, which nothing else has, and a glass's lie in the tails of its bands. Against 10 measured levels of dangling bonds at Si and SiC under SiO₂, HSE06 was 0.58 eV off on average (28% of the gap). That failed our check, as it did no better between like cases than predicting no change. On Si its +1/0 levels were on average 0.31 eV too low (28%), and its 0/−1 levels 0.13 eV too high (12%). On SiC those of a C adatom over a second-layer C, which may not be the measured centre, were 2.01 eV too high (62%). Against 46 measured levels of main-group defects in bulk crystals, placed in the middle of such stacks' channels, HSE06 gave a value for 43, and was 0.13 eV off on average (7% of the gap). That missed our marks, but beat predicting no change between like cases. Against 24 measured levels of transition metals placed likewise, HSE06 was 0.18 eV off on average (13% of the gap). That passed our check. Against 9 measured levels in insulators, which are less surely assigned, HSE06 gave a value for 7, and was 0.54 eV off on average (8% of the insulator's calculated gap), mostly too low. That missed our marks, but beat predicting no change between like cases. Against 36 measured valence offsets at insulators, HSE06 was 0.73 eV off on average (36% of their size), mostly too low. That missed our marks, but beat predicting no change between like cases. HSE06's isotropic hyperfine couplings were a median of 22% from 9 measured ones. That missed our marks, but beat predicting no change between like cases. On SiO₂ on Si(001) (model 3): The disorder of so small a cell leaves a built-in field of about 0.5 V/nm in the film, in HSE06, which shifts its levels with depth."}, {"for": ["+1.5%: a dangling bond on Si, backed by three Si (a model of the Pb1 centre), 1.1 Å into the Si from interface 1, stretched Si(001) under SiO₂ (at H109), from the valence edge of Si"], "about": "Plane-wave PAW DFT, with waves that fade out about a cutoff of 510 eV and end at 561, the one k-point (¼, ¼, ¼) and 0.01 eV of Gaussian smearing. The meta-GGA r²SCAN and the screened hybrid HSE06 each relaxed all the atoms, at a fixed lattice. Each cell is a periodic stack of 200 to 350 atoms or so, and a charge's images are corrected for in a model of layered dielectrics. Each charge has the lowest form that a search found near that site with the charge kept at the defect. Where a level lies outside the stack's gap, one of its charges is only metastable, and may lie several eV over a form that gives its carrier to the bands. A layer's band edges are calculated apart, in the same functional on a k-mesh, and lined up by the potential at its inner atoms. They are the bulk material's, and lack a thin layer's confinement, though a monolayer's are those of the lone sheet. A crystal's have r²SCAN's shift from spin–orbit coupling, which nothing else has, and a glass's lie in the tails of its bands. Against 10 measured levels of dangling bonds at Si and SiC under SiO₂, HSE06 was 0.58 eV off on average (28% of the gap). That failed our check, as it did no better between like cases than predicting no change. On Si its +1/0 levels were on average 0.31 eV too low (28%), and its 0/−1 levels 0.13 eV too high (12%). On SiC those of a C adatom over a second-layer C, which may not be the measured centre, were 2.01 eV too high (62%). Against 46 measured levels of main-group defects in bulk crystals, placed in the middle of such stacks' channels, HSE06 gave a value for 43, and was 0.13 eV off on average (7% of the gap). That missed our marks, but beat predicting no change between like cases. Against 24 measured levels of transition metals placed likewise, HSE06 was 0.18 eV off on average (13% of the gap). That passed our check. Against 9 measured levels in insulators, which are less surely assigned, HSE06 gave a value for 7, and was 0.54 eV off on average (8% of the insulator's calculated gap), mostly too low. That missed our marks, but beat predicting no change between like cases. Against 36 measured valence offsets at insulators, HSE06 was 0.73 eV off on average (36% of their size), mostly too low. That missed our marks, but beat predicting no change between like cases. HSE06's isotropic hyperfine couplings were a median of 22% from 9 measured ones. That missed our marks, but beat predicting no change between like cases. On SiO₂ on stretched Si(001): The disorder of so small a cell leaves a built-in field of about 0.5 V/nm in the film, in HSE06, which shifts its levels with depth."}], "members": [{"member": "-1.5%: a dangling bond on Si, backed by three Si (a model of the Pb1 centre), 1.0 Å into the Si from interface 1, squeezed Si(001) under SiO₂ (at H109), from the valence edge of Si", "HSE06": 1.0, "HISS": 1.07, "r²SCAN": 0.93}, {"member": "0%: a dangling bond on Si, backed by three Si (a model of the Pb1 centre), 1.1 Å into the Si from interface 1, Si(001) under SiO₂ (at H109), from the valence edge of Si", "HSE06": 1.05, "HISS": 1.12, "r²SCAN": 0.99}, {"member": "+1.5%: a dangling bond on Si, backed by three Si (a model of the Pb1 centre), 1.1 Å into the Si from interface 1, stretched Si(001) under SiO₂ (at H109), from the valence edge of Si", "HSE06": 1.08, "HISS": 1.15, "r²SCAN": 1.02}], "agreement": {"margin": 0.05, "all methods": {"on_each_member's_sign": {"agree": 3, "disagree": 0}, "on_each_pair's_order": {"agree": 1, "disagree": 0, "too_close_to_tell": 2}}, "HISS against HSE06": {"on_each_member's_sign": {"agree": 3, "disagree": 0}, "on_each_pair's_order": {"agree": 1, "disagree": 0, "too_close_to_tell": 2}, "mean_difference": 0.07, "mean_absolute_difference_as_percent_of_the_mean_size": 6.7, "mean_absolute_difference_in_changes_between_members_as_percent_of_their_mean_size": 0.0}, "r²SCAN against HSE06": {"on_each_member's_sign": {"agree": 3, "disagree": 0}, "on_each_pair's_order": {"agree": 1, "disagree": 0, "too_close_to_tell": 2}, "mean_difference": -0.0633, "mean_absolute_difference_as_percent_of_the_mean_size": 6.1, "mean_absolute_difference_in_changes_between_members_as_percent_of_their_mean_size": 12.5}}}, {"quantity": "the formation energy of charge −1, in eV, from the site with its H, with atoms exchanged with their elements and the Fermi level at the valence edge that each member names", "methods_and_checks": [{"for": ["-1.5%: a dangling bond on Si, backed by three Si (a model of the Pb1 centre), 1.0 Å into the Si from interface 1, squeezed Si(001) under SiO₂ (at H109), from the valence edge of Si"], "about": "Plane-wave PAW DFT, with waves that fade out about a cutoff of 510 eV and end at 561, the one k-point (¼, ¼, ¼) and 0.01 eV of Gaussian smearing. The meta-GGA r²SCAN and the screened hybrid HSE06 each relaxed all the atoms, at a fixed lattice. Each cell is a periodic stack of 200 to 350 atoms or so, and a charge's images are corrected for in a model of layered dielectrics. Each charge has the lowest form that a search found near that site with the charge kept at the defect. Where a level lies outside the stack's gap, one of its charges is only metastable, and may lie several eV over a form that gives its carrier to the bands. A layer's band edges are calculated apart, in the same functional on a k-mesh, and lined up by the potential at its inner atoms. They are the bulk material's, and lack a thin layer's confinement, though a monolayer's are those of the lone sheet. A crystal's have r²SCAN's shift from spin–orbit coupling, which nothing else has, and a glass's lie in the tails of its bands. Against 10 measured levels of dangling bonds at Si and SiC under SiO₂, HSE06 was 0.58 eV off on average (28% of the gap). That failed our check, as it did no better between like cases than predicting no change. On Si its +1/0 levels were on average 0.31 eV too low (28%), and its 0/−1 levels 0.13 eV too high (12%). On SiC those of a C adatom over a second-layer C, which may not be the measured centre, were 2.01 eV too high (62%). Against 46 measured levels of main-group defects in bulk crystals, placed in the middle of such stacks' channels, HSE06 gave a value for 43, and was 0.13 eV off on average (7% of the gap). That missed our marks, but beat predicting no change between like cases. Against 24 measured levels of transition metals placed likewise, HSE06 was 0.18 eV off on average (13% of the gap). That passed our check. Against 9 measured levels in insulators, which are less surely assigned, HSE06 gave a value for 7, and was 0.54 eV off on average (8% of the insulator's calculated gap), mostly too low. That missed our marks, but beat predicting no change between like cases. Against 36 measured valence offsets at insulators, HSE06 was 0.73 eV off on average (36% of their size), mostly too low. That missed our marks, but beat predicting no change between like cases. HSE06's isotropic hyperfine couplings were a median of 22% from 9 measured ones. That missed our marks, but beat predicting no change between like cases. On SiO₂ on squeezed Si(001): The disorder of so small a cell leaves a built-in field of about 0.5 V/nm in the film, in HSE06, which shifts its levels with depth."}, {"for": ["0%: a dangling bond on Si, backed by three Si (a model of the Pb1 centre), 1.1 Å into the Si from interface 1, Si(001) under SiO₂ (at H109), from the valence edge of Si"], "about": "Plane-wave PAW DFT, with waves that fade out about a cutoff of 510 eV and end at 561, the one k-point (¼, ¼, ¼) and 0.01 eV of Gaussian smearing. The meta-GGA r²SCAN and the screened hybrid HSE06 each relaxed all the atoms, at a fixed lattice. Each cell is a periodic stack of 200 to 350 atoms or so, and a charge's images are corrected for in a model of layered dielectrics. Each charge has the lowest form that a search found near that site with the charge kept at the defect. Where a level lies outside the stack's gap, one of its charges is only metastable, and may lie several eV over a form that gives its carrier to the bands. A layer's band edges are calculated apart, in the same functional on a k-mesh, and lined up by the potential at its inner atoms. They are the bulk material's, and lack a thin layer's confinement, though a monolayer's are those of the lone sheet. A crystal's have r²SCAN's shift from spin–orbit coupling, which nothing else has, and a glass's lie in the tails of its bands. Against 10 measured levels of dangling bonds at Si and SiC under SiO₂, HSE06 was 0.58 eV off on average (28% of the gap). That failed our check, as it did no better between like cases than predicting no change. On Si its +1/0 levels were on average 0.31 eV too low (28%), and its 0/−1 levels 0.13 eV too high (12%). On SiC those of a C adatom over a second-layer C, which may not be the measured centre, were 2.01 eV too high (62%). Against 46 measured levels of main-group defects in bulk crystals, placed in the middle of such stacks' channels, HSE06 gave a value for 43, and was 0.13 eV off on average (7% of the gap). That missed our marks, but beat predicting no change between like cases. Against 24 measured levels of transition metals placed likewise, HSE06 was 0.18 eV off on average (13% of the gap). That passed our check. Against 9 measured levels in insulators, which are less surely assigned, HSE06 gave a value for 7, and was 0.54 eV off on average (8% of the insulator's calculated gap), mostly too low. That missed our marks, but beat predicting no change between like cases. Against 36 measured valence offsets at insulators, HSE06 was 0.73 eV off on average (36% of their size), mostly too low. That missed our marks, but beat predicting no change between like cases. HSE06's isotropic hyperfine couplings were a median of 22% from 9 measured ones. That missed our marks, but beat predicting no change between like cases. On SiO₂ on Si(001) (model 3): The disorder of so small a cell leaves a built-in field of about 0.5 V/nm in the film, in HSE06, which shifts its levels with depth."}, {"for": ["+1.5%: a dangling bond on Si, backed by three Si (a model of the Pb1 centre), 1.1 Å into the Si from interface 1, stretched Si(001) under SiO₂ (at H109), from the valence edge of Si"], "about": "Plane-wave PAW DFT, with waves that fade out about a cutoff of 510 eV and end at 561, the one k-point (¼, ¼, ¼) and 0.01 eV of Gaussian smearing. The meta-GGA r²SCAN and the screened hybrid HSE06 each relaxed all the atoms, at a fixed lattice. Each cell is a periodic stack of 200 to 350 atoms or so, and a charge's images are corrected for in a model of layered dielectrics. Each charge has the lowest form that a search found near that site with the charge kept at the defect. Where a level lies outside the stack's gap, one of its charges is only metastable, and may lie several eV over a form that gives its carrier to the bands. A layer's band edges are calculated apart, in the same functional on a k-mesh, and lined up by the potential at its inner atoms. They are the bulk material's, and lack a thin layer's confinement, though a monolayer's are those of the lone sheet. A crystal's have r²SCAN's shift from spin–orbit coupling, which nothing else has, and a glass's lie in the tails of its bands. Against 10 measured levels of dangling bonds at Si and SiC under SiO₂, HSE06 was 0.58 eV off on average (28% of the gap). That failed our check, as it did no better between like cases than predicting no change. On Si its +1/0 levels were on average 0.31 eV too low (28%), and its 0/−1 levels 0.13 eV too high (12%). On SiC those of a C adatom over a second-layer C, which may not be the measured centre, were 2.01 eV too high (62%). Against 46 measured levels of main-group defects in bulk crystals, placed in the middle of such stacks' channels, HSE06 gave a value for 43, and was 0.13 eV off on average (7% of the gap). That missed our marks, but beat predicting no change between like cases. Against 24 measured levels of transition metals placed likewise, HSE06 was 0.18 eV off on average (13% of the gap). That passed our check. Against 9 measured levels in insulators, which are less surely assigned, HSE06 gave a value for 7, and was 0.54 eV off on average (8% of the insulator's calculated gap), mostly too low. That missed our marks, but beat predicting no change between like cases. Against 36 measured valence offsets at insulators, HSE06 was 0.73 eV off on average (36% of their size), mostly too low. That missed our marks, but beat predicting no change between like cases. HSE06's isotropic hyperfine couplings were a median of 22% from 9 measured ones. That missed our marks, but beat predicting no change between like cases. On SiO₂ on stretched Si(001): The disorder of so small a cell leaves a built-in field of about 0.5 V/nm in the film, in HSE06, which shifts its levels with depth."}], "members": [{"member": "-1.5%: a dangling bond on Si, backed by three Si (a model of the Pb1 centre), 1.0 Å into the Si from interface 1, squeezed Si(001) under SiO₂ (at H109), from the valence edge of Si", "HSE06": 1.95, "HISS": 2.35, "r²SCAN": 1.64}, {"member": "0%: a dangling bond on Si, backed by three Si (a model of the Pb1 centre), 1.1 Å into the Si from interface 1, Si(001) under SiO₂ (at H109), from the valence edge of Si", "HSE06": 2.13, "HISS": 2.53, "r²SCAN": 1.82}, {"member": "+1.5%: a dangling bond on Si, backed by three Si (a model of the Pb1 centre), 1.1 Å into the Si from interface 1, stretched Si(001) under SiO₂ (at H109), from the valence edge of Si", "HSE06": 2.1, "HISS": 2.5, "r²SCAN": 1.8}], "agreement": {"margin": 0.05, "all methods": {"on_each_member's_sign": {"agree": 3, "disagree": 0}, "on_each_pair's_order": {"agree": 2, "disagree": 0, "too_close_to_tell": 1}}, "HISS against HSE06": {"on_each_member's_sign": {"agree": 3, "disagree": 0}, "on_each_pair's_order": {"agree": 2, "disagree": 0, "too_close_to_tell": 1}, "mean_difference": 0.4, "mean_absolute_difference_as_percent_of_the_mean_size": 19.4, "mean_absolute_difference_in_changes_between_members_as_percent_of_their_mean_size": 0.0}, "r²SCAN against HSE06": {"on_each_member's_sign": {"agree": 3, "disagree": 0}, "on_each_pair's_order": {"agree": 2, "disagree": 0, "too_close_to_tell": 1}, "mean_difference": -0.307, "mean_absolute_difference_as_percent_of_the_mean_size": 14.9, "mean_absolute_difference_in_changes_between_members_as_percent_of_their_mean_size": 5.6}}}]}